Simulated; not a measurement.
{"formula": "Ti2TaTe6", "space_group": "C2/m", "property": "electric field gradients and quadrupole couplings", "method": {"name": "r²SCAN+rVV10", "program": "dft", "known_error": "In our tests on 74 crystals, 83 quadrupole couplings of various elements lay typically 10% from the measured ones, and within 25% four times in five, though small ones can be far off."}, "notes": ["The gradients are for atoms at rest. Vzz is the tensor's principal value of largest size. A coupling is the size of eQVzz/h, for the isotope's tabulated quadrupole moment Q (Stone, IAEA, INDC(NDS)-0833, 2021). A site's number counts its element's sites in the structure's order.", "Spin–orbit coupling is left out, which can move the gradients at and beside Ta and Te. In our tests it moved some heavy elements' by next to nothing, and Bi's in Bi₂Se₃ by over half."], "caution": "Some of these results are doubtful; see the notes after them.", "values": {"sites": {"Ti": {"Vzz_1e21_V_per_m2": -3.27, "asymmetry": 0.11, "Vzz_axis": "at 49° to its shortest bond (to Te)", "isotope": "49Ti", "quadrupole_coupling_size_MHz": 19.5, "highest_NQR_line_MHz": 4.18}, "Ta": {"Vzz_1e21_V_per_m2": -17.7, "asymmetry": 0.3, "isotope": "181Ta", "quadrupole_coupling_size_MHz": 1357, "highest_NQR_line_MHz": 288}, "Te1": {"Vzz_1e21_V_per_m2": -9.18, "asymmetry": 0.02}, "Te2": {"Vzz_1e21_V_per_m2": -10.5, "asymmetry": 0.1}, "Te3": {"Vzz_1e21_V_per_m2": -10.1, "asymmetry": 0.24}}}, "structure": {"cell": {"a": 14.957, "b": 3.757, "c": 9.361, "beta": 110.21}, "sites": [["Ti", "4i", 0.3333, 0, 0.666], ["Ta", "2a", 0, 0, 0], ["Te", "4i", 0.0261, 0, 0.3091], ["Te", "4i", 0.3071, 0, 0.3593], ["Te", "4i", 0.3571, 0, 0.9736]], "relaxed_in": "r²SCAN+rVV10", "starting_structure": "a calculated one from the Alexandria database"}, "ground_state": {"method": "r²SCAN+rVV10", "program": "dft", "energy_above_hull_meV_per_atom": 11, "magnetic_order": "none"}, "notes_on_the_results": {"notes": ["At Ta, Te1, Te2 and Te3, a coarser mesh of k-points may change the gradient by up to a quarter, or by 0.04 × 10²¹ V/m² where it is small."]}, "run_times": {"this_property": ["r²SCAN+rVV10 single point with electric field gradients, 2 runs (9 atoms): 24 s (875 k-points) and 43 s (1,620 k-points) on 16 vCPUs (AMD EPYC)."]}}